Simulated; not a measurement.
{"formula": "Co3InSnS2", "space_group": "R-3m", "property": "infrared spectrum", "method": {"name": "r²SCAN, from the harmonic vibrations at Γ and the Born charges", "program": "dft", "known_error": "In our tests of r²SCAN on 200 measured infrared and Raman lines of 41 crystals, half of the frequencies were within 1.6% and nine in ten within 7%, soft ones worst, but no intensity was compared with a measurement."}, "notes": ["Only a few kinds of bond are examined in naming a mode's motion, so it may also stretch others.", "The lines are at their harmonic, transverse frequencies. Stability away from Γ wasn't calculated. Intensities are areas, averaged over directions and for a mole of the formula as it's written. A relative one has the largest as 100, and is null where symmetry forbids the line. Brackets give the direction of the field that is absorbed. Only the main shares of the kinetic energy are given.", "The values leave out spin–orbit coupling.", "The remaining notes are on the crystal's structure and ground state.", "r²SCAN puts the magnetic metals Cr, Fe and Co too low in energy beside many of their compounds, so this crystal's energy above the hull may be too high."], "caution": "Some of these results are doubtful; see the notes after them.", "values": {"infrared_active_lines": 9, "strongest_line_cm-1": null}, "structure": {"cell": {"a": 5.252, "c": 13.528}, "sites": [["Co", "9d", 0.5, 0, 0.5], ["In", "3a", 0, 0, 0], ["Sn", "3b", 0, 0, 0.5], ["S", "6c", 0, 0, 0.279]], "relaxed_in": "r²SCAN", "starting_structure": "a calculated one from the Materials Project"}, "ground_state": {"method": "r²SCAN", "program": "dft", "energy_above_hull_meV_per_atom": 34, "magnetic_order": "none"}, "notes_on_the_results": {"notes": ["In r²SCAN the gap is only 0.25 eV, under the 0.3 eV that we ask of an infrared spectrum. So the spectrum's numbers are only as calculated, and none but the number of lines counts as a value.", "By symmetry, the optical modes are A1g + Eg, seen in Raman spectra alone; 4A2u + 5Eu, seen in infrared spectra alone; and A1u, seen in neither.", "The second strongest line, at 169 cm⁻¹, is 91% as strong as the strongest, so a small error could make them change places.", "The Born charges, as means over directions and each element's atoms, are −2.96 for Co, 3.29 for In, 5.24 for Sn and 0.18 for S. A line's dipole needn't follow from the mean Born charges, since their principal values run from −6.17 to −1.08 for Co, from 2.73 to 4.41 for In and from −2.10 to 1.31 for S.", "The remaining notes are on the crystal's structure and ground state.", "In r²SCAN, a gap as narrow as this crystal's is often half the real one, or less."]}, "run_times": {"this_property": ["r²SCAN DFPT Γ-point phonons, permittivity and Born charges with their ground state (7 atoms, 7×7×7 k-mesh, further k-points of its own for the field's response): 45 s on 16 vCPUs (AMD EPYC)."]}}